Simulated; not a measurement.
{"formula": "Mg2ZnAs2", "space_group": "P3m1", "property": "Raman spectrum", "method": {"name": "harmonic modes at Γ, from force constants, Born charges and Raman tensors by perturbation theory in r²SCAN, with Placzek's formula for a powder's areas at 532 nm and 300 K, off resonance", "program": "The DFT code, with our own scripts for the modes, their symmetries and their areas", "known_error": "In our tests on 40 insulators, half of 110 measured Raman lines were met within 1.4%, and nine in ten within 7%; the line of largest area was the one that is measured strongest in 8 of 10 crystals (whose spectra we took from memory), and no efficiency was set against a measured one."}, "notes": ["Strongest means of largest area. Widths aren't calculated, and a narrow line may stand taller.", "Only a few kinds of bond are examined in naming a mode's motion, so it may also stretch others.", "Stability away from Γ wasn't calculated."], "caution": "Some of these results are doubtful; see the notes after them.", "values": {"lines_allowed_by_symmetry": 8, "strongest_line_cm-1": 172, "strongest_line_percent_of_area": 55, "strongest_line_efficiency_1e-9_per_cm_per_sr": 3500, "total_efficiency_1e-9_per_cm_per_sr": 6300, "lines": [{"frequency_cm-1": 93, "symmetry": "E", "area_percent_of_strongest": 49, "kinetic_energy_and_motion": "As 66%, Mg 18%, Zn 15%"}, {"frequency_cm-1": 128, "symmetry": "A1", "area_percent_of_strongest": 3, "kinetic_energy_and_motion": "Zn 63%, As 32%; stretches Zn–As"}, {"frequency_cm-1": 151, "symmetry": "E", "area_percent_of_strongest": 4, "kinetic_energy_and_motion": "Mg 82%, As 17%; stretches Mg–As"}, {"frequency_cm-1": 171, "symmetry": "E", "area_percent_of_strongest": 9, "kinetic_energy_and_motion": "Zn 59%, As 39%; stretches Zn–As"}, {"frequency_cm-1": 172, "symmetry": "A1", "area_percent_of_strongest": 100, "kinetic_energy_and_motion": "As 94%"}, {"frequency_cm-1": 203, "symmetry": "A1", "area_percent_of_strongest": 14, "kinetic_energy_and_motion": "Mg 79%; stretches Mg–As"}, {"frequency_cm-1": 292, "symmetry": "E", "area_percent_of_strongest": 3, "kinetic_energy_and_motion": "Mg 79%, As 21%; stretches Mg–As"}, {"frequency_cm-1": 308, "symmetry": "A1", "area_percent_of_strongest": "<1", "kinetic_energy_and_motion": "Mg 93%; stretches Mg–As"}], "optical_modes_by_where_symmetry_allows_them": {"Raman and infrared": "4A1 + 4E"}, "mean_electronic_permittivity": 10.83}, "structure": {"cell": {"a": 4.142, "c": 6.735}, "sites": [["Mg", "1a", 0, 0, 0], ["Mg", "1b", "1/3", "2/3", 0.3626], ["Zn", "1c", "2/3", "1/3", 0.7362], ["As", "1a", 0, 0, 0.6083], ["As", "1c", "2/3", "1/3", 0.1384]], "relaxed_in": "r²SCAN", "starting_structure": "a calculated one from the Materials Project"}, "ground_state": {"method": "r²SCAN", "program": "dft", "energy_above_hull_meV_per_atom": 9, "magnetic_order": "none"}, "notes_on_the_results": {"notes": ["In the vibration at 172 cm⁻¹, with the largest move of an atom taken as 0.1 Å, the first-order changes of length include +0.04 to +0.08 Å for Zn–As (2.54 to 2.71 Å long, and changing most at 2.71) and −0.07 to +0.05 Å for Mg–As (2.57 to 2.91 Å long, and changing most at 2.83).", "For the three strongest lines, the sites with at least 15% of the kinetic energy are: As2 (50%) and As1 (44%) in the A1 line at 172 cm⁻¹; As2 (34%), As1 (32%) and Zn (15%) in the E line at 93 cm⁻¹; Mg2 (65%) in the A1 line at 203 cm⁻¹. An element's sites are numbered in the structure's order.", "With a least direct gap of only 1.20 eV in r²SCAN, the Raman strengths are rough, and in our test a gap of 1.2 eV gave ZnO the wrong strongest line. They grow fast as a gap narrows, so any error in the gap shows in them, and a laser of 2.33 eV that is near the real gap, or above it, gives other strengths, by resonance.", "Polar modes are given at their transverse frequencies, with only the Raman area that is scattered within about 15 cm⁻¹ of those. Their longitudinal and oblique waves scatter at other frequencies, up to 317 cm⁻¹, and are left out of the lines, the total and the shares.", "The remaining notes are on the crystal's structure and ground state.", "At its size, the gap in r²SCAN is typically 20 to 40% too narrow, by our tests, and can be under half the real one."]}, "run_times": {"this_property": ["r²SCAN DFPT Γ-point phonons, permittivity and Born charges with their ground state (5 atoms, 288 k-points, 1,536-point k-mesh for the density and further k-points of its own for the field's response): 1.7 min on 4 vCPUs (AMD EPYC).", "r²SCAN DFPT Raman tensors and χ⁽²⁾ with their ground state (5 atoms, 144 k-points, 1,352-point k-mesh for the density and further k-points of its own for the field's response): 2.5 min on 16 vCPUs (AMD EPYC).", "Together these used 48 vCPU-minutes."]}}